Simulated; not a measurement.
{"formula": "MnBrCl2", "space_group": "C2/m", "property": "band gap", "method": {"name": "HSE06, without phonons or spin–orbit coupling", "program": "dft", "known_error": "In our tests on 44 magnetic insulators of 3d metals, HSE06 missed the measured gap, mostly an edge of absorption, by 0.7 eV on average, and was usually too wide."}, "notes": ["Coordinates of k are in the reciprocal axes of the conventional cell.", "The remaining notes are on the crystal's structure and ground state.", "r²SCAN+U+rVV10 can choose the wrong magnetic order, or give one to a crystal that really has none."], "structure": {"cell": {"a": 6.398, "b": 10.441, "c": 6.03, "beta": 97.39}, "sites": [["Mn", "4g", 0, 0.1746, 0], ["Br", "4i", 0.1615, 0, 0.2461], ["Cl", "8j", 0.178, 0.3233, 0.228]], "relaxed_in": "r²SCAN+U+rVV10 (U = 1.7 eV on Mn)", "starting_structure": "a calculated one, made by putting other elements into a structure from the Materials Project or the Crystallography Open Database and relaxing it with the learned potential PET-OMat"}, "values": {"band_gap_eV": 1.87, "gap_type": "indirect", "valence_top_at": "zone-boundary point k = (0, 0, 0.5)", "conduction_bottom_at": "zone-boundary point k = (0, 1, 0.5)", "least_direct_gap_eV": 1.99, "least_direct_gap_at": "Γ", "sizes_of_the_largest_moments_within_atomic_spheres_μB": {"Mn": 3.76}}, "ground_state": {"method": "r²SCAN+U+rVV10", "program": "dft", "energy_above_hull_meV_per_atom": 99, "band_gap_eV": 0.89, "magnetic_order": "antiferromagnetic"}, "run_times": {"this_property": ["HSE06 single point with band energies (8 atoms, 36 k-points, bands at 6 k-points, spin-polarised): 45 s on 16 vCPUs (Intel Xeon)."]}}